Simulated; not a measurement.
{"formula": "YCu2", "space_group": "Imma", "property": "relaxed structure and ground state", "method": {"name": "PBE", "program": "VASP 6.6.1", "in_general": "The crystal is relaxed with density functional theory in VASP, a plane-wave PAW code, using PBE, a GGA functional, with spin. DFT starts from a learned potential's guess (PET-MAD or PET-OMat) where that lies near the starting structure, and from the starting structure too where the guess goes far. A few collinear magnetic orders are tried wherever a moment survives, and the relaxation keeps the starting symmetry unless such an order lowers it. All this is at 0 K, for perfectly ordered crystals, without zero-point energy, spin–orbit coupling, a Hubbard U or long-range dispersion forces. VASP gives the energies, forces and stresses, and our own optimiser moves the atoms and the cell, with the stress corrected for the finite cutoff."}, "structure": {"cell": {"a": 4.296, "b": 6.849, "c": 7.364}, "sites": [["Y", "4e", 0, 0.25, 0.0437], ["Cu", "8h", 0, 0.0511, 0.6648]], "relaxed_in": "PBE", "starting_structure": "a measured one from the Crystallography Open Database", "before_relaxation": {"space_group": "Imma", "cell": {"a": 4.308, "b": 6.891, "c": 7.303}, "sites": [["Y", "4e", 0, 0.25, 0.046], ["Cu", "8h", 0, 0.052, 0.662]]}}, "values": {"volume_Å3_per_atom": 18.06, "density_g_per_cm3": 6.62, "formation_energy_eV_per_atom": -0.276, "band_gap_eV": 0.0, "magnetic_order": "none"}, "measured": ["Measured at an unlisted temperature: a = 4.308 Å, b = 6.891 Å and c = 7.303 Å (Kejriwal and Ryba, Acta Crystallographica 16, 853, 1963; COD 2310298). The relaxed volume is 0.1% smaller. In the measured cell, the relaxed fractional coordinates put every atom within 0.03 Å of its measured place."], "notes_on_the_results": {"notes": ["Relaxed YCu₂: space group Imma, 6 atoms in the primitive cell, 18.06 Å³ per atom, 6.62 g/cm³", "Neighbours: Y has 12 Cu (4 at 2.97, 2 at 2.98 and 6 at 3.11 Å) and 2 Y at 3.48 Å. Cu has 4 Cu (2 at 2.49, 1 at 2.53 and 1 at 2.72 Å) and 6 Y (2 at 2.97, 1 at 2.98 and 3 at 3.11 Å).", "Formation energy: −0.276 eV per atom, from hcp Y (space group P6_3/mmc) and fcc Cu (space group Fm-3m).", "Magnetism: no moments. No lower state came from starting with parallel spins.", "Band gap (PBE): none, so it is a metal. The density of states at the Fermi level, averaged over about 0.1 eV, is 0.60 per eV per atom."]}, "run_times": {"this_calculation": ["VASP, PBE single point, 4 runs (6 atoms): from 21 s (45 k-points, spin-polarised, light settings) to 61 s (500 k-points) on 16 vCPUs, summing to 2.4 min.", "The learned potential PET-OMat, finite-difference Hessian to precondition DFT's relaxation, 2 runs (6 atoms): 8 s each on 4 vCPUs.", "VASP, PBE relaxation, 2 runs (6 atoms): 66 s (500 k-points, 2 steps) and 1.9 min (180 k-points, 4 steps) on 16 vCPUs (AMD EPYC).", "VASP, PBE single point with band energies (6 atoms, 500 k-points, bands at 195 k-points): 72 s on 16 vCPUs (Intel Xeon).", "Together these used 1.8 vCPU-hours."]}}